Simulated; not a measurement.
{"formula": "RbPaSnS4", "space_group": "Imma", "property": "relaxed structure and formation energy", "method": {"name": "r²SCAN+rVV10", "program": "dft", "known_error": "On compounds of Pa to Cm in our tests, with or without rVV10, it missed over 50 measured formation enthalpies by 0.07 to 0.08 eV per atom and 147 volumes by 2.2% on average. Its competing phases and elements may have used any of our builds. Put on one zero, their energies agreed within 0.13 meV per atom in nine of ten, but about one magnetic run in fifty ended in another state."}, "notes": ["The values with spin–orbit coupling rest on a further run, with no atom moved. All the others leave it out. With Pa to Cm we haven't tested the coupling's effect on the formation energy against measurement, and it can differ much between functionals and between programs.", "The hull is built from a list of measured and predicted phases of these elements, in the same method. Most of those were relaxed by a learned potential and then loosely by DFT, which in a few left the potential's cell as it was.", "In our tests the cohesive energies of Th to Cm missed by up to 1 eV per atom.", "A label such as S1 counts that element's sites, in the structure's order.", "Our list of phases has no other structure of this formula, so none was compared.", "Few compounds of Pa have been made, so a missing competing phase is likelier than usual.", "Protactinium has no stable isotope, so this crystal is radioactive.", "With spin–orbit coupling a gap in r²SCAN+rVV10 is usually too narrow, so it needn't be nearer the real one than the gap without."], "caution": "Some of these results are doubtful; see the notes after them.", "structure": {"cell": {"a": 8.367, "b": 9.599, "c": 10.324}, "sites": [["Rb", "4e", 0, 0.25, 0.6923], ["Pa", "4c", 0.25, 0.25, 0.25], ["Sn", "4a", 0, 0, 0], ["S", "8h", 0, 0.0736, 0.2675], ["S", "8i", 0.2077, 0.25, 0.0031]], "relaxed_in": "r²SCAN+rVV10", "before_relaxation": {"source": "a calculated one from the Alexandria database", "space_group": "Imma", "cell": {"a": 8.414, "b": 9.013, "c": 11.859}, "sites": [["Rb", "4e", 0, 0.25, 0.6366], ["Pa", "4c", 0.25, 0.25, 0.25], ["Sn", "4a", 0, 0, 0], ["S", "8h", 0, 0.0602, 0.2439], ["S", "8i", 0.2191, 0.25, 0.0331]]}}, "values": {"formation_energy_eV_per_atom": -1.338, "energy_above_hull_meV_per_atom": 99, "cohesive_energy_eV_per_atom": 4.69, "band_gap_eV": 0.9, "gap_is_direct": false, "least_direct_gap_eV": 0.97, "density_g_per_cm3": 4.51, "volume_Å3_per_atom": 29.61, "magnetic_order": "none", "formation_energy_with_spin_orbit_eV_per_atom": -1.343, "band_gap_with_spin_orbit_eV": 0.65, "least_direct_gap_with_spin_orbit_eV": 0.72, "dimensions_of_bonding": 3, "is_polar": false, "nearest_neighbours_Å": {"Pa–S": 2.57, "Sn–S": 2.85, "Rb–S": 3.13}, "neighbours": {"Rb": "6 S (2 at 3.13, 2 at 3.17 and 2 at 3.65 Å) [RbS₆ octahedron, uneven bonds, angles 57 to 101°]", "Pa": "6 S (2 at 2.57 and 4 at 2.70 Å) [PaS₆ octahedron, angles 78 to 102°]", "Sn": "6 S (2 at 2.85 and 4 at 2.96 Å) [SnS₆ octahedron, angles 72 to 108°]", "S1": "2 Pa at 2.70 Å, 1 Sn at 2.85 Å and 1 Rb at 3.13 Å", "S2": "1 Pa at 2.57 Å, 2 Sn at 2.96 Å and 2 Rb at 3.17 and 3.65 Å"}, "shortest_distances_of_other_pairs_Å": {"Rb–Sn": 3.98}, "lowest_mixture_of_other_formulas": [{"formula": "RbPaS3", "space_group": "Pm-3m", "share_of_atoms": 0.714, "formation_energy_eV_per_atom": -1.804, "structure_is_from": "OQMD"}, {"formula": "SnS", "space_group": "Pnma", "share_of_atoms": 0.286, "formation_energy_eV_per_atom": -0.522, "structure_is_from": "the Materials Project"}], "energy_above_that_mixture_meV_per_atom": 99}, "notes_on_the_results": {"notes": ["DFT reaches this structure both by itself and after a learned potential has taken the relaxation's first steps. No distortion of lower symmetry was looked for, except any that an order of spins or orbitals brings, so the crystal may be unstable against one.", "The crystal's relaxation moved far from the starting structure.", "Through its 6 S, Pa shares edges with 2 Pa and 4 Sn. Through its 6 S, Sn shares edges with 4 Pa and 2 Sn. That count leaves out Rb.", "The formation energy is relative to bcc Rb, tetragonal Pa, grey Sn and orthorhombic S₈.", "No moments survive from a start with parallel spins.", "The band gap is indirect, from the zone-boundary point k = (0, 0, 1) to Γ. The least direct gap lies at the zone-boundary point k = (0, 0, 1). Here k is in the reciprocal axes of the conventional cell.", "At its size, the gap in r²SCAN+rVV10 is typically 20 to 40% too narrow, by our tests, and can be under half the real one."]}, "run_times": {"relaxation_and_ground_state": ["The learned potential PET-MAD, first guess at the structure, which DFT may not use (14 atoms): 14 s on 4 vCPUs (AMD EPYC).", "r²SCAN+rVV10 single point, 4 runs (14 atoms): from 11 s (3×3×3 k-mesh) to 32 s (3×3×3 k-mesh, spin-polarised) on 4 vCPUs (Intel Xeon), summing to 94 s.", "r²SCAN+rVV10 single point (14 atoms, 128 k-points): 11 s on 16 vCPUs (Intel Xeon).", "r²SCAN+rVV10 relaxation, 2 runs (14 atoms): 6 s (45 k-points, 6 steps) and 6 s (3×3×3 k-mesh, 2 steps) on 16 vCPUs.", "r²SCAN+rVV10 relaxation (14 atoms, 16 k-points, 9 steps): 38 s on 4 vCPUs (Intel Xeon).", "r²SCAN+rVV10 single point with band energies (14 atoms, 4×4×4 k-mesh, bands at 70 k-points): 20 s on 16 vCPUs (Intel Xeon).", "r²SCAN+rVV10 single point with band energies (14 atoms, 4×4×4 k-mesh, bands at 8 k-points): 24 s on 4 vCPUs (Intel Xeon).", "r²SCAN+rVV10+SOC single point with band energies, 2 runs (14 atoms, 3×3×3 k-mesh): 14 s (bands at 11 k-points) and 17 s (with a search for the band edges over many further k-points) on 16 vCPUs (Intel Xeon).", "Together these used 31 vCPU-minutes."]}}